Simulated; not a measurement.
{"formula": "AlF3", "space_group": "Cmcm", "property": "point defect", "of": {"defect": "interstitial Li"}, "method": {"name": "r²SCAN supercell at one k-point, searched from several starting structures in PBEsol, corrected for its size, and set against HSE06's band edges", "program": "VASP 6.6.1, with our DFT code for the band edges and the permittivity, and pydefect 0.10.1 for the correction", "known_error": "This sort of defect wasn't checked systematically, but donors' levels deeper than 0.1 eV were 0.4 eV from measured ones on average, and anion vacancies' 0.6 eV; formation energies were 0.5 eV off for Schottky and Frenkel pairs, nearly all in halides, and a like calculation of neutral oxygen vacancies was 0.8 eV off."}, "notes": ["Charges from +1 to −1 were calculated, in a supercell of 72 atoms whose images lie 9.9 Å apart. There, at one mean-value k-point, away from Γ, VASP relaxed nine defect structures with PBEsol, and then, with r²SCAN, the best at each charge that the defect held. A relaxation stops, often at its first step in the second functional, once it is predicted to gain under 4 meV more in the first or 8 meV in the second, and that gain is counted. One that runs out of steps may have up to 50 meV left. The size correction (after Kumagai and Oba) uses a static permittivity of 4.1 to 4.3 by axis.", "The remaining notes are on the crystal's structure and ground state.", "A real form can lie above another if it is made at high pressure or temperature. DFT can also misrank two forms, as r²SCAN puts rutile above anatase, and hcp Co above bcc.", "The gap of a halide in r²SCAN is typically 25 to 35% too narrow, by our tests."], "caution": "Some of these results are doubtful; see the notes after them.", "structure": {"cell": {"a": 6.927, "b": 11.936, "c": 7.083}, "sites": [["Al", "4a", 0, 0, 0], ["Al", "8d", 0.25, 0.25, 0], ["F", "4c", 0, 0.0274, 0.25], ["F", "8f", 0, 0.2861, 0.0355], ["F", "8g", 0.2223, 0.7269, 0.25], ["F", "16h", 0.1841, 0.1051, 0.5313]], "relaxed_in": "r²SCAN", "starting_structure": "a measured one from the Crystallography Open Database"}, "values": {"host_band_gap_eV": 10.26, "stable_charges": [1, 0], "transition_levels": [{"charges": "+1/0", "above_valence_band_eV": 9.36, "below_conduction_band_eV": 0.9}], "formation_energy_with_fermi_level_at_valence_band_top_eV": {"+1": -6.19, "0": 3.17, "-1": 14.14}, "formation_energy_with_fermi_level_in_mid_gap_eV": -1.06, "growth_for_these_energies": {"favours_the_defect": "most", "chemical_potentials_from_elements_at_0_K_eV": {"Li": -1.29}, "in_equilibrium_with": ["elemental Al", "solid Li₃AlF₆ from the Materials Project"]}, "unpaired_electrons": {"+1": 0, "0": 1}, "capture_of_a_carrier": {"charge_before": 0, "captures": "hole", "zero_phonon_line_eV": 9.36, "relaxation_energy_eV": 0.98, "mean_phonon_energy_meV": 59, "huang_rhys_factor": 16.6, "classical_barrier_to_nonradiative_capture_eV": 18.01, "emission_peak_if_radiative_eV": 8.38, "emission_width_at_300_K_eV": 0.63}}, "ground_state": {"method": "r²SCAN", "program": "our DFT code", "energy_above_hull_meV_per_atom": 8, "magnetic_order": "none"}, "notes_on_the_results": {"notes": ["Aligned by the mean electrostatic potential, HSE06's valence-band top lies 1.17 eV below r²SCAN's, and its conduction-band bottom 0.16 eV above r²SCAN's, whose gap is 8.92 eV with the supercell's settings. Unless it is said below, a deep level stays put while those edges move, so its depth changes by that edge's shift.", "At a charge of +1, it has 5 F at 2.04 to 2.46 Å. At a charge of 0, with one unpaired electron and 43% of the atoms' spin on one Li, it has 3 F at 1.99 to 2.37 Å.", "From its element at 0 K, whatever else that would form, it costs 1.29 eV less.", "At a charge of 0 the defect can capture a hole from the valence-band top, which frees 9.36 eV. The atoms then move, by 3.6 amu^½ Å in mass-weighted distance, and give 0.98 eV to phonons, so the emission peaks at 8.38 eV. Of that relaxation, 0.63 eV is the correction for the cell's size, mostly for the ions' polarisation beyond it. The motion and its forces are only those within the cell. By the forces that set off that motion, the phonons' mean energy is 59 meV, and so the Huang–Rhys factor is 17. That makes the band 0.56 eV wide at half its height in the cold, and 0.63 eV at 300 K. The two states' parabolas cross 18.0 eV up, which is the classical barrier to capture without light. Any error in HSE06's gap passes into these energies. Stiff modes rule the phonons' mean energy, so the Huang–Rhys factor is a lower bound. The hole is taken from its band's edge, though by this method it first traps itself in this crystal, by 1.66 eV, which would lower the zero-phonon line by as much. In our tests in GaN, this method's emission peaks were 0.15 to 0.9 eV too low.", "F₂ is taken as no richer than at 1000 K and 1 bar, and all else is at 0 K. With the Fermi level less than 6.19 eV above the valence-band top its energy is below zero, so it would form until it had pushed the Fermi level back.", "At a charge of −1, where it isn't stable, the last carriers may be the band's own, which only so small a cell holds near the defect. Only its likeliest places were calculated, so a lower one may have been missed. Only the nearest neighbours are listed, so longer bonds may be left out. HSE06 often makes so wide a gap too narrow, by a few tenths of an eV or, in the widest, by over 2 eV, so levels may lie further from one edge or both than is given, and one just inside the true gap may be missed. The edges' error also passes into the formation energies of charged states, and of those with a shallow or localised carrier.", "The remaining notes are on the crystal's structure and ground state.", "The crystal lies 8 meV per atom above another structure of this formula, a measured one (COD 1000467) in space group R-3c."]}, "run_times": {"this_property": ["Our DFT code, r²SCAN single point (24 atoms, 36 k-points): 9 s on 4 vCPUs (AMD EPYC).", "Our DFT code, HSE06 single point with band energies (24 atoms, 3×3×3 k-mesh, bands at 1 k-point): 30 s on 16 vCPUs (AMD EPYC).", "Our DFT code, r²SCAN single point with band energies (24 atoms, 84 k-points, bands at 4 k-points): 16 s on 4 vCPUs (AMD EPYC).", "Our DFT code, r²SCAN DFPT Γ-point phonons, permittivity and Born charges with their ground state (24 atoms, 36 k-points, further k-points of its own for the field's response): 34 s on 16 vCPUs (AMD EPYC).", "pydefect, finite-size charge corrections, 11 runs: 2 to 5 s each on 4 vCPUs (AMD EPYC), summing to 31 s.", "Its runs, timed or not, include those on the perfect crystal, and any on an element, but not those behind its hull of competing phases."]}}